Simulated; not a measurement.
{"property": "hyperfine couplings of a paramagnetic defect, as ESR and ENDOR would see them", "host": "wurtzite GaN", "formula": "GaN", "defect": "Cd on a site of Ga next to Si on a site of Ga", "symbol": "Cd_Ga–Si_Ga", "charge": 1, "spin_S": "1/2", "method": "Every coupling is calculated by DFT, and not measured, in the plane-wave PAW program VASP 6.6.1 (a patched build), with the tensors as in Szász, Hornos, Marsman and Gali (Phys. Rev. B 88, 075202). Each is under its method's name: the screened hybrid HSE06; DD-PBE0, an unscreened hybrid with a share of 1/ε∞ = 0.184 of exact exchange (with ε∞ from r²SCAN in our DFT code); the meta-GGA r²SCAN; or the GGA PBEsol. With less exact exchange a trapped carrier tends to spread further. The cell has 156 sites, on r²SCAN's lattice from our DFT code, with the Γ point alone, a cutoff of 405 eV and the PAW files Cd_GW, Ga_d_GW, N and Si_GW. The starting structure and the spin came from an earlier search over sites, shapes and spins, in r²SCAN and HSE06 in our DFT code. HSE06 relaxed it at that spin, aiming at forces under 0.05 eV/Å. Each method was then made self-consistent at that one structure and spin, from HSE06's orbitals. To show the one k-point's error, which is probably smaller in the hybrids, PBEsol was also run on a 2×2×2 Monkhorst–Pack mesh. The contact term includes VASP's perturbative term for the core's polarisation at N, which VASP finds with a GGA's potential in every method. It leaves out the frozen core's polarisation at Cd, Ga and Si. The calculation is scalar-relativistic, with no spin–orbit coupling, and so has no g shift and no orbital term. It has no vibrations either. Nuclear spins, moments and abundances are from EasySpin's table, after Stone (IAEA INDC(NDS)-0658 and 0650).", "lab_check": "For nuclei other than transition-metal guests' own, the method passed its check against 73 measured couplings of 45 centres: HSE06's median error in a coupling's size was 7%, with 65 within 30%. DD-PBE0's was 7%, r²SCAN's 10% and PBEsol's 19%. HSE06's median error in 16 measured quadrupole couplings' sizes was 8%, and 58 of 71 centres had the point group of their source's model. Signs weren't checked, and many of the measured values were read from abstracts or from others' tables. Another 8 measured centres have no finished calculation.", "known_error": "In tests in HSE06 on a few centres, the largest coupling of the atom with the most spin changed by up to 7% in a cell twice as large (5 centres, in SiC, AlN, Si₃N₄ and HfO₂), by up to 3% with a higher cutoff and finer grids (9 centres), and by under 1% when relaxed further (10). In the first two of those tests, weaker couplings changed by up to 11% and 6%. All of those were at the Γ point. For five more centres in smaller cells of InGaZnO₄, In₂O₃ and ZnO, three of them at a mean-value point, the higher cutoff and finer grids changed none by over 4%. In narrower gaps the spin reaches further, and the errors are larger: for Se⁺ in Si, in PBEsol, 512 sites on a mesh changed the nearest Si's coupling by about 20%, and a weaker one by over a factor of two. Each PAW file was tested on a few small radicals or free ions, against all-electron X2C in PySCF in the same functional, with the coupling's operator by our own code. Each isotope below has VASP's error in a for the worst test with s-like spin, and for the worst with pure p or d spin, whose a comes from polarisation alone, where there was such a test. Those errors are percentages of the all-electron HSE06 value, and a positive one lies on the side away from zero. With p or d spin, much of r²SCAN's and PBEsol's difference from HSE06 in a is this error in the core's treatment, so b and the atoms' spins compare the functionals more fairly. The field gradients weren't tested in that way. Quadrupole couplings of B, Zn, Ga, Ge and In may be somewhat off. Searching 61 defects again, with three times the random moves, found a lower state at 7 of their 183 stable charges (4%).", "definitions": "Couplings are for H = S·A·I, with the state's whole spin S, and include the sign of the isotope's magnetic moment. The isotropic part a is the contact term. The axial part b is half of the dipolar principal value of largest size, so an axial tensor has a + 2b along its axis and a − b across it. At g = 2, 28.0 MHz splits a line by 1 mT. Vzz is the electric field gradient's principal value of largest size, and η is |Vxx − Vyy|/|Vzz|. In the methods other than HSE06, b and Vzz are from the principal values whose axes lie nearest to HSE06's. An atom's spin is the net spin, in electrons, of all the space that is nearer to it than to any other atom, so a vacancy's is shared among its neighbours. The parts by angular momentum are those within its PAW sphere, which misses much of a diffuse orbital and can take in some of a neighbour's. Places are in Å from the defect's middle. They and the axes are in the Cartesian frame of the primitive cell below. A small v is a vacancy.", "notes": ["In PBEsol on the mesh a level is partly filled, or a filled one lies above an empty one, so there the state isn't a gapped ground state at this spin."], "structure_in_HSE06": {"in_words": "One Cd lies on a 4-fold site of Ga, with 4 N at 2.13 to 2.27 Å. One Si lies on a 4-fold site of Ga, with 4 N at 1.74 to 1.80 Å. Those two atoms are 3.22 Å apart.", "atoms_as_element_x_y_z_spin": ["Cd 0.81 1.39 -0.03 0.04", "Si -0.81 -1.39 0.03 0.00", "N -0.95 0.22 -0.59 0.02", "N -2.25 -2.26 -0.54 0.00", "N 0.68 -2.21 -0.54 0.00", "N -0.78 -1.37 1.83 0.00", "N 0.82 3.44 -0.63 0.07", "N 2.59 0.38 -0.63 0.06", "N 0.83 1.40 2.24 0.58"]}, "spin_on_all_atoms_by_element": {"HSE06": {"Cd": 0.04, "Ga": -0.03, "N": 0.99, "Si": 0.0}, "DD-PBE0": {"Cd": 0.04, "Ga": -0.02, "N": 0.98, "Si": 0.0}, "r²SCAN": {"Cd": 0.04, "Ga": -0.03, "N": 1.0, "Si": 0.0}, "PBEsol": {"Cd": 0.04, "Ga": 0.0, "N": 0.96, "Si": 0.0}, "PBEsol on the mesh": {"Cd": 0.04, "Ga": 0.01, "N": 0.95, "Si": 0.0}}, "isotopes": {"¹¹¹Cd": {"I": "1/2", "γ/2π_MHz/T": -9.069, "natural_abundance_percent": 12.8, "tests_on_radicals": {"with s-like spin": {"all_electron_a_in_HSE06_MHz": -3658, "VASP's_error_percent": {"HSE06": -2, "r²SCAN": -4, "PBEsol": 2}}, "VASP's_error_in_b_in_HSE06_percent": 3}}, "²⁹Si": {"I": "1/2", "γ/2π_MHz/T": -8.465, "natural_abundance_percent": 4.6832, "tests_on_radicals": {"with s-like spin": {"all_electron_a_in_HSE06_MHz": -416, "VASP's_error_percent": {"HSE06": 1, "r²SCAN": -5, "PBEsol": 2}}, "with pure p spin": {"all_electron_a_in_HSE06_MHz": -145, "VASP's_error_percent": {"HSE06": 3, "r²SCAN": -15, "PBEsol": 8}}, "VASP's_error_in_b_in_HSE06_percent": -1}}, "⁶⁹Ga": {"I": "3/2", "γ/2π_MHz/T": 10.248, "Q_barn": 0.171, "natural_abundance_percent": 60.108, "tests_on_radicals": {"with s-like spin": {"all_electron_a_in_HSE06_MHz": 1783, "VASP's_error_percent": {"HSE06": -1, "r²SCAN": -3, "PBEsol": 0}}, "with pure p spin": {"all_electron_a_in_HSE06_MHz": -310, "VASP's_error_percent": {"HSE06": 22, "r²SCAN": 31, "PBEsol": 5}}, "VASP's_error_in_b_in_HSE06_percent": -2}}, "¹⁴N": {"I": "1", "γ/2π_MHz/T": 3.078, "Q_barn": 0.02044, "natural_abundance_percent": 99.632, "tests_on_radicals": {"with s-like spin": {"all_electron_a_in_HSE06_MHz": 127, "VASP's_error_percent": {"HSE06": 2, "r²SCAN": 13, "PBEsol": 5}}, "with pure p spin": {"all_electron_a_in_HSE06_MHz": 26.2, "VASP's_error_percent": {"HSE06": 6, "r²SCAN": 67, "PBEsol": 22}}, "VASP's_error_in_b_in_HSE06_percent": 3}}}, "about_the_shells": "No symmetry was imposed on the runs. The approximate point group has those of the crystal's operations that keep the nearby atoms within 0.07 Å (0.2 Å in a flexible network, if its bonds match), and the main spins and their couplings within 15%, in HSE06 or on a mesh if one was run. Spins and tensors are averaged over it, since the supercell and its k-point often have less symmetry than the defect. Where they split like nuclei by more than that, the group found is too low. A shell is the nuclei of one element that lie about as far from the defect's middle and whose principal values match within about 5% of the largest, by symmetry or by chance. Its values are their mean, and its place, neighbours and axis are those of one of them. Only the defect's own atoms, those with the most spin and the most strongly coupled are given, and none that lies nearly as close to the defect's image in the next cell. The values are for one frozen structure, whose spin can be gathered on fewer atoms than ESR finds. A real centre that hops or tunnels between like distortions shows their average, and one on another of the host's sites may differ.", "approximate_point_group": "C1", "shells": [{"nucleus": "¹¹¹Cd", "count": 1, "role": "the defect's own", "place_Å": "0.81 1.39 -0.03", "from_the_nearest_atom_with_the_most_spin_Å": 2.27, "neighbours": "4 N at 2.13 to 2.27 Å", "spin_on_each_atom": {"HSE06": 0.042, "DD-PBE0": 0.041, "r²SCAN": 0.036, "PBEsol": 0.036, "PBEsol on the mesh": 0.042}, "spin_in_its_sphere_in_HSE06": {"s": -0.017, "p": 0.024, "d": 0.041, "f": 0.003}, "isotropic_a_MHz": {"HSE06": 451, "DD-PBE0": 394, "r²SCAN": 286, "PBEsol": 136, "PBEsol on the mesh": 157}, "axial_b_MHz": {"HSE06": -48.6, "DD-PBE0": -45.2, "r²SCAN": -34.9, "PBEsol": -28.7, "PBEsol on the mesh": -28.5}, "principal_values_in_HSE06_MHz": [504, 495, 354], "axis_of_b_in_HSE06": "-0.07 -0.06 1.00"}, {"nucleus": "²⁹Si", "count": 1, "role": "the defect's own", "place_Å": "-0.81 -1.39 0.03", "from_the_nearest_atom_with_the_most_spin_Å": 3.92, "neighbours": "4 N at 1.74 to 1.80 Å", "spin_on_each_atom": {"HSE06": -0.001, "DD-PBE0": 0.0, "r²SCAN": 0.0, "PBEsol": 0.0, "PBEsol on the mesh": 0.0}, "isotropic_a_MHz": {"HSE06": 1.44, "DD-PBE0": 1.38, "r²SCAN": 1.45, "PBEsol": 1.04, "PBEsol on the mesh": 1.06}, "axial_b_MHz": {"HSE06": -0.18, "DD-PBE0": -0.17, "r²SCAN": -0.13, "PBEsol": -0.09, "PBEsol on the mesh": -0.12}, "principal_values_in_HSE06_MHz": [1.66, 1.57, 1.07], "axis_of_b_in_HSE06": "0.44 0.83 0.34"}, {"nucleus": "⁶⁹Ga", "count": 1, "place_Å": "-0.82 0.45 2.63", "from_the_nearest_atom_with_the_most_spin_Å": 1.95, "neighbours": "4 N at 1.92 to 1.99 Å", "spin_on_each_atom": {"HSE06": -0.005, "DD-PBE0": -0.004, "r²SCAN": -0.004, "PBEsol": 0.0, "PBEsol on the mesh": 0.0}, "spin_in_its_sphere_in_HSE06": {"s": -0.005, "p": -0.007, "d": 0.008}, "isotropic_a_MHz": {"HSE06": -95.4, "DD-PBE0": -86.4, "r²SCAN": -77.4, "PBEsol": -46.7, "PBEsol on the mesh": -48.3}, "axial_b_MHz": {"HSE06": 1.38, "DD-PBE0": 1.56, "r²SCAN": 1.45, "PBEsol": 1.56, "PBEsol on the mesh": 1.45}, "principal_values_in_HSE06_MHz": [-97.5, -96.1, -92.6], "axis_of_b_in_HSE06": "-0.61 -0.48 0.64", "quadrupole_coupling_eQVzz/h_MHz": {"HSE06": -15.4, "DD-PBE0": -15.0, "r²SCAN": -14.4, "PBEsol": -14.1, "PBEsol on the mesh": -14.0}, "η_in_HSE06": 0.65}, {"nucleus": "⁶⁹Ga", "count": 1, "place_Å": "2.48 0.45 2.66", "from_the_nearest_atom_with_the_most_spin_Å": 1.95, "neighbours": "4 N at 1.93 to 1.95 Å", "spin_on_each_atom": {"HSE06": -0.006, "DD-PBE0": -0.005, "r²SCAN": -0.005, "PBEsol": -0.001, "PBEsol on the mesh": -0.001}, "spin_in_its_sphere_in_HSE06": {"s": -0.005, "p": -0.009, "d": 0.007}, "isotropic_a_MHz": {"HSE06": -86.2, "DD-PBE0": -79.0, "r²SCAN": -73.0, "PBEsol": -44.9, "PBEsol on the mesh": -45.9}, "axial_b_MHz": {"HSE06": 1.23, "DD-PBE0": 1.51, "r²SCAN": 1.73, "PBEsol": 1.89, "PBEsol on the mesh": 1.63}, "principal_values_in_HSE06_MHz": [-87.8, -87.0, -83.7], "axis_of_b_in_HSE06": "0.41 -0.17 0.89", "quadrupole_coupling_eQVzz/h_MHz": {"HSE06": 14.1, "DD-PBE0": 13.1, "r²SCAN": 10.8, "PBEsol": 9.26, "PBEsol on the mesh": 9.55}, "η_in_HSE06": 0.29}, {"nucleus": "⁶⁹Ga", "count": 1, "place_Å": "0.83 3.30 2.66", "from_the_nearest_atom_with_the_most_spin_Å": 1.95, "neighbours": "4 N at 1.93 to 1.95 Å", "spin_on_each_atom": {"HSE06": -0.007, "DD-PBE0": -0.006, "r²SCAN": -0.005, "PBEsol": -0.001, "PBEsol on the mesh": -0.001}, "spin_in_its_sphere_in_HSE06": {"s": -0.005, "p": -0.009, "d": 0.007}, "isotropic_a_MHz": {"HSE06": -85.0, "DD-PBE0": -78.2, "r²SCAN": -72.9, "PBEsol": -45.2, "PBEsol on the mesh": -45.5}, "axial_b_MHz": {"HSE06": 1.26, "DD-PBE0": 1.55, "r²SCAN": 1.81, "PBEsol": 1.99, "PBEsol on the mesh": 1.68}, "principal_values_in_HSE06_MHz": [-87.0, -85.5, -82.5], "axis_of_b_in_HSE06": "0.02 0.37 0.93", "quadrupole_coupling_eQVzz/h_MHz": {"HSE06": 15.3, "DD-PBE0": 14.2, "r²SCAN": 12.0, "PBEsol": 10.4, "PBEsol on the mesh": 10.6}, "η_in_HSE06": 0.14}, {"nucleus": "¹⁴N", "count": 1, "role": "the one with the most spin in HSE06", "place_Å": "0.83 1.40 2.24", "neighbours": "3 Ga at 1.95 Å and 1 Cd at 2.27 Å", "spin_on_each_atom": {"HSE06": 0.578, "DD-PBE0": 0.514, "r²SCAN": 0.395, "PBEsol": 0.278, "PBEsol on the mesh": 0.296}, "spin_in_its_sphere_in_HSE06": {"s": 0.015, "p": 0.39}, "isotropic_a_MHz": {"HSE06": 21.4, "DD-PBE0": 17.8, "r²SCAN": 26.6, "PBEsol": 8.61, "PBEsol on the mesh": 9.03}, "core's_part_of_a_in_HSE06_MHz": -28.6, "axial_b_MHz": {"HSE06": 27.9, "DD-PBE0": 25.0, "r²SCAN": 19.4, "PBEsol": 13.2, "PBEsol on the mesh": 13.7}, "principal_values_in_HSE06_MHz": [77.1, -6.54, -6.5], "axis_of_b_in_HSE06": "-0.04 -0.03 1.00", "quadrupole_coupling_eQVzz/h_MHz": {"HSE06": 3.83, "DD-PBE0": 3.3, "r²SCAN": 2.14, "PBEsol": 1.23, "PBEsol on the mesh": 1.33}, "η_in_HSE06": 0.04}, {"nucleus": "⁶⁹Ga", "count": 1, "place_Å": "0.83 3.27 -2.56", "from_the_nearest_atom_with_the_most_spin_Å": 5.16, "neighbours": "4 N at 1.93 to 1.97 Å", "spin_on_each_atom": {"HSE06": 0.002, "DD-PBE0": 0.003, "r²SCAN": 0.002, "PBEsol": 0.003, "PBEsol on the mesh": 0.003}, "spin_in_its_sphere_in_HSE06": {"s": -0.001, "p": 0.002, "d": 0.002}, "isotropic_a_MHz": {"HSE06": -18.1, "DD-PBE0": -19.5, "r²SCAN": -23.1, "PBEsol": -13.8, "PBEsol on the mesh": -14.6}, "axial_b_MHz": {"HSE06": 2.49, "DD-PBE0": 2.78, "r²SCAN": 2.77, "PBEsol": 2.81, "PBEsol on the mesh": 2.36}, "principal_values_in_HSE06_MHz": [-20.7, -20.5, -13.1], "axis_of_b_in_HSE06": "-0.06 0.19 0.98", "quadrupole_coupling_eQVzz/h_MHz": {"HSE06": 3.47, "DD-PBE0": 3.42, "r²SCAN": 3.42, "PBEsol": 3.65, "PBEsol on the mesh": 3.6}, "η_in_HSE06": 0.54}, {"nucleus": "¹⁴N", "count": 1, "place_Å": "0.82 3.44 -0.63", "from_the_nearest_atom_with_the_most_spin_Å": 3.53, "neighbours": "3 Ga at 1.90 to 1.93 Å and 1 Cd at 2.13 Å", "spin_on_each_atom": {"HSE06": 0.074, "DD-PBE0": 0.076, "r²SCAN": 0.073, "PBEsol": 0.062, "PBEsol on the mesh": 0.075}, "spin_in_its_sphere_in_HSE06": {"s": 0.002, "p": 0.053}, "isotropic_a_MHz": {"HSE06": 2.62, "DD-PBE0": 2.19, "r²SCAN": 4.07, "PBEsol": 1.37, "PBEsol on the mesh": 1.81}, "core's_part_of_a_in_HSE06_MHz": -3.95, "axial_b_MHz": {"HSE06": 3.92, "DD-PBE0": 4.03, "r²SCAN": 3.83, "PBEsol": 3.12, "PBEsol on the mesh": 3.21}, "principal_values_in_HSE06_MHz": [10.5, -1.32, -1.3], "axis_of_b_in_HSE06": "-0.06 -0.68 0.74", "quadrupole_coupling_eQVzz/h_MHz": {"HSE06": 0.58, "DD-PBE0": 0.61, "r²SCAN": 0.62, "PBEsol": 0.57, "PBEsol on the mesh": 0.41}, "η_in_HSE06": 0.62}], "agreement_between_methods": {"about": "Each is against HSE06. The overlap is 1 − Σ|s − s′|/Σ(|s| + |s′|) over all atoms, and is 1 where their spins are the same. The counts and the mean are over the shells above that have a principal value of 5 MHz or more in HSE06, and the mean is of the changes' sizes, in the principal value whose axis lies nearest to that of HSE06's largest.", "DD-PBE0": {"overlap_of_the_atoms'_spins": 0.94, "shells_with_the_same_sign_of_a": "7 of 7", "same_strongest_shell": true, "mean_change_in_the_largest_principal_value_percent": 8}, "r²SCAN": {"overlap_of_the_atoms'_spins": 0.81, "shells_with_the_same_sign_of_a": "7 of 7", "same_strongest_shell": true, "mean_change_in_the_largest_principal_value_percent": 19}, "PBEsol": {"overlap_of_the_atoms'_spins": 0.66, "shells_with_the_same_sign_of_a": "7 of 7", "same_strongest_shell": true, "mean_change_in_the_largest_principal_value_percent": 44}}, "host_crystal": {"space_group": "P6_3mc", "primitive_cell_Å": ["3.1839 0.0000 0.0000", "-1.5920 2.7574 0.0000", "0.0000 0.0000 5.1846"], "supercell_matrix": [[3, -1, 1], [-2, -3, 2], [1, -2, -2]], "nearest_image_Å": 12.6}, "run_times": ["a rough start in PBEsol or PBEsol+U, an HSE06 relaxation, and the couplings in HSE06 and then in the three other methods, and in PBEsol on a mesh, in VASP (156 atoms): 9,444 s on 32 vCPUs (AMD EPYC)."]}